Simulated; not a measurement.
{"formula": "Sc5Co2In2Ga", "space_group": "P4/mbm", "property": "altermagnetism and spin splitting", "method": {"name": "r²SCAN", "program": "The DFT code and BoltzTraP2 26.3.1", "known_error": "Its classing of a given order agreed with a second analysis for all 137 antiferromagnets in our tests, and r²SCAN overstated the largest splitting by 40% in the one metal that we set against photoemission (Yang et al., arXiv:2405.12575)."}, "notes": ["The remaining notes are on the crystal's structure and ground state.", "r²SCAN puts the magnetic metals Cr, Fe and Co too low in energy beside many of their compounds, so one that has been made can seem unstable, most of all where that element is among its competing phases.", "r²SCAN can give a metal moments that are too large, or that the real one lacks, and can choose the wrong order."], "caution": "Some of these results are doubtful; see the notes after them.", "structure": {"cell": {"a": 10.982, "c": 3.227}, "sites": [["Sc", "2c", 0, 0.5, 0.5], ["Sc", "8j", 0.073, 0.2047, 0.5], ["Co", "4g", 0.3694, 0.8694, 0], ["In", "4g", 0.173, 0.673, 0], ["Ga", "2a", 0, 0, 0]], "relaxed_in": "r²SCAN", "starting_structure": "a calculated one from the Alexandria database"}, "values": {"is_altermagnet": true, "largest_spin_moment_within_a_sphere_μB": 0.74, "wave_type": "d", "mean_splitting_in_the_top_1_eV_of_filled_states_eV": 0.037, "mean_splitting_in_the_bottom_1_eV_of_empty_states_eV": 0.025, "largest_splitting_in_those_filled_states_eV": 0.279, "largest_spin_polarisation_of_a_current_percent": 13, "is_clearly_below_other_sorts_of_order": false, "best_other_order_less_best_altermagnet_meV_per_magnetic_atom": -1.3}, "ground_state": {"method": "r²SCAN", "program": "dft", "energy_above_hull_meV_per_atom": 119, "magnetic_order": "antiferromagnetic", "kind_of_order_is_decided_in_this_method": false}, "notes_on_the_results": {"notes": ["Those differ slightly, which adds to the error of any difference between the runs, and can by itself fail a check.", "In the calculated order, spins are parallel out to 5.18 Å, and opposed in all of the Co–Co pairs at 6.09 Å and in none at 6.45 Å. The real crystal's pattern can be another.", "It is an altermagnet, of d-wave type. No translation or inversion takes one spin's atoms to the other's, but a fourfold rotation does. So the two spins' bands are split, with a sign that changes across two surfaces through Γ. Of the orders that were searched, the best that isn't an altermagnet lies within 4 meV per Co of it, which is too close to rank. An order that alternates from cell to cell is no altermagnet. For each of the 5 distinct ways to double the cell, the one that is most like this order was also run, with no atom moved from this order's own relaxed structure. The lowest of those, which alternates across the (100) planes, lies within 4 meV per Co of it, which is too close to rank. The energy that is given for the best other order counts the lowest of the doubled cells too.", "The splittings leave out spin–orbit coupling, and are between each band and the same band of the other spin at its k-point. A mean splitting is over a mesh of 251 k-points that is skewed to keep off the planes where symmetry allows no splitting. The largest splitting found in the top 1 eV of the filled states is 0.28 eV, between −0.97 and −0.69 eV from the Fermi level, at a point near k = (0.3, 0.3, 0.23). Bands are paired in order of energy, which understates a splitting where they cross. By BoltzTraP2, at 300 K and with one relaxation time for both spins, a current is polarised by up to 13%, one way along [1 1 0] and the other way along [1 −1 0]. Here k is in the reciprocal axes of the conventional cell.", "The remaining notes are on the crystal's structure and ground state.", "The magnetic order is undecided, since the lowest states are too close to rank with confidence."]}, "run_times": {"this_property": ["r²SCAN single point with band energies (20 atoms, 256 k-points, bands at 125 k-points, spin-polarised): 2.0 min on 16 vCPUs (Intel Xeon).", "BoltzTraP2, band interpolation and Boltzmann transport for one spin (20 atoms, 11 bands, 108 irreducible k-points): 3 s on 16 vCPUs (Intel Xeon).", "r²SCAN single point, 4 runs (spin-polarised): from 28 s (20 atoms, 96 k-points) to 2.2 min (40 atoms, 48 k-points) on 16 vCPUs (Intel Xeon), summing to 5.7 min.", "r²SCAN single point, 4 runs (40 atoms, 48 k-points, spin-polarised): 1.9 to 8.8 min each on 16 vCPUs (Intel Xeon), summing to 21 min.", "Together these used 7.6 vCPU-hours."]}}